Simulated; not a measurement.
{"formula": "ZnScInTe3", "space_group": "Cmcm", "property": "lattice thermal conductivity", "of": {"temperature_K": 300}, "method": {"name": "the phonons' Boltzmann equation with three-phonon, four-phonon and isotope scattering, and wave-like tunnelling between branches, on forces from r²SCAN+rVV10", "program": "The DFT code, phono3py 4.13 and FourPhonon 1.3, with our own scripts for the force constants", "known_error": "In our tests near 300 K, some in PBEsol, crystals that were too anharmonic for this method or had imaginary modes came out at 0.3 to 4 times the measured value."}, "notes": ["The crystal is taken as perfectly ordered, and any mixing of its elements on one kind of site, as in a solid solution, would usually lower the conductivity, and greatly if their masses differ widely.", "An element's sites are numbered in the order in which the structure lists them.", "Wavevectors q are in the reciprocal axes of the conventional cell. After ≡ comes the shortest equivalent one.", "The values leave out spin–orbit coupling.", "The remaining notes are on the crystal's structure and ground state.", "Without spin–orbit coupling, a narrow gap in r²SCAN+rVV10 of a compound of Sb, Te, Hg or Tl can be too wide as well as too narrow."], "caution": "Some of these results are doubtful; see the notes after them.", "values": {"conductivity_W_per_m_K": null}, "structure": {"cell": {"a": 4.195, "b": 14.911, "c": 11.025}, "sites": [["Zn", "4c", 0, 0.4647, 0.25], ["Sc", "4a", 0, 0, 0], ["In", "4c", 0, 0.7577, 0.25], ["Te", "4c", 0, 0.0752, 0.25], ["Te", "8f", 0, 0.3662, 0.0532]], "relaxed_in": "r²SCAN+rVV10", "starting_structure": "a calculated one from the Open Quantum Materials Database"}, "ground_state": {"method": "r²SCAN+rVV10", "program": "dft", "energy_above_hull_meV_per_atom": 40, "magnetic_order": "none"}, "notes_on_the_results": {"notes": ["The conductivity isn't settled, since at 300 K the calculated widths of its phonons are on average 8.3% of their frequencies, and we trust this perturbation theory only up to 8%. Without four-phonon scattering, whose calculated rates are unsure once they are so high, the mean width would be 5.1%. The fitted force constants give no imaginary phonon.", "The solution itself came to 0.53 W/(m K), as a mean over directions. That and the figures below may be far off, and count as no values. In our tests, crystals that were too anharmonic mostly came out at 0.4 to 0.9 times their measured conductivities, but CuI at 4 times. The force constants were fitted to the forces in 118 randomly displaced supercells, with Born charges found by perturbation theory with r²SCAN.", "By direction, the solution came to 0.81 W/(m K) along a, 0.28 along b and 0.49 along c.", "The heat capacity is 1.40 MJ/(m³ K). In displacements as large as classical thermal motion's, the cubic forces are 23% of the harmonic ones. The strongest bonds set that figure, which says little of a loosely held atom. Over all the modes, most of which carry little heat, the phonons' widths are on average 8.3% of their frequencies, and would be 5.1% without four-phonon scattering. Four-phonon collisions make 25% of the scattering of those that carry the heat.", "Half of the heat is carried by phonons below 58 cm⁻¹, and nine tenths below 192, in a spectrum that reaches 244. Half is carried by free paths of over 1.8 nm, in modes that hold 5.2% of the heat capacity. Half is carried by phonons that are faster than 1.4 km/s, and half by those that live longer than 1.5 ps. These medians follow whichever modes still carry the heat, so more scattering can raise them. Those figures are of the mean over directions. In the worst one, half of the heat is carried by modes that hold 0.15% of the heat capacity, and the carriers' velocities have a median component that way of 1.5 km/s, and their lifetimes a median of 7.3 ps. In the best, those are 3.6%, 1.2 km/s and 1.4 ps.", "By frequency, in steps of 25 cm⁻¹ from zero, the shares of the heat are 31, 14, 12, 10, 4, 2, 7, 15 and 5%, with 1% above 225. By branch, counted from the lowest at each wavevector, the first 6 carry 14, 12, 12, 3, 2 and 2%, and the other 30 together 56%.", "These are the 8 modes with the largest shares of the heat on this mesh of 750 wavevectors, each with its number of equivalent wavevectors, its frequency, speed and lifetime, and their joint share: branch 2 at q = (1/15, 1/5, 0), ×4, 11 cm⁻¹, 1.6 km/s, 45 ps, 2.7%; branch 3 at q = (0, 1/5, 0), ×2, 12 cm⁻¹, 2.5 km/s, 29 ps, 2.2%; branch 1 at q = (1/15, 1/5, 1/5), ×8, 13 cm⁻¹, 1.4 km/s, 20 ps, 1.8%; branch 1 at q = (0, 1/5, 1/5), ×4, 11 cm⁻¹, 2.0 km/s, 14 ps, 1.6%; branch 3 at q = (1/15, 0, 0), ×2, 18 cm⁻¹, 3.4 km/s, 8.8 ps, 1.5%; branch 1 at q = (1/15, 0, 1/5), ×4, 12 cm⁻¹, 1.9 km/s, 15 ps, 1.4%; branch 1 at q = (1/15, 1/5, 0), ×4, 11 cm⁻¹, 1.8 km/s, 16 ps, 1.3%; branch 2 at q = (0, 1/5, 0), ×2, 9 cm⁻¹, 2.1 km/s, 23 ps, 1.1%. The modes nearest Γ also stand for the longer waves that the mesh misses, so their shares, and those of the lowest frequencies, depend on the mesh. The four-phonon rates are sampled at random, so the lifetime and share of a mode that is scattered mostly that way can be far off.", "It would be 36% higher without four-phonon scattering, 1% higher with one isotope of each element, and 1% lower by relaxation times, which treat every collision as resisting the flow. Tunnelling between modes gives 23% of it, or 0.12 W/(m K), which is left out of the shares of the heat above. Our own correction for the longest sound waves, which phono3py's mesh samples poorly, gives 6% of the conductivity. In grains of 100 nm, whose walls scatter every phonon, it is 0.49 W/(m K), or 92% as much. That includes 0.12 W/(m K) of tunnelling, which was calculated again with the walls' scattering added to the modes' widths. Of the heat in those grains, tunnelling aside, half is carried below 69 cm⁻¹ and nine tenths below 195, and the lowest three branches carry 32%. With tunnelling, the conductivity within such a grain is 0.76 W/(m K) along a, 0.25 along b and 0.47 along c. Tunnelling isn't calculated again for the mean values without four-phonon scattering and with one isotope of each element, but is held at 0.12 W/(m K).", "By the fitted force constants, the lowest optical mode at Γ is 27 cm⁻¹, moving the atoms mostly along c, with 62% of its kinetic energy on In and 29% on Te (17% on Te2 and 12% on Te1); and the lowest mode of the waves that double the cell, at the zone-boundary point q = (1, 0, 0) ≡ (0, 1, 0), is 1 cm⁻¹, moving the atoms mostly along c, with 52% of its kinetic energy on Te (35% on Te2 and 17% on Te1) and 35% on In. Under 40 cm⁻¹ the fit can be off by tens of cm⁻¹, and can hide a weak instability. A mode can be low because its atoms are heavy, so these shares needn't show which atom is held most loosely.", "At 300 K its phonons are strongly damped. Heat then also shifts their frequencies, which is left out, and can change the value by a third or more.", "Its harmonic spectrum, by frozen waves, leaves it unsettled whether any mode is imaginary. The lowest came out at 4i cm⁻¹ at the zone-boundary point q = (1, 0, 0) ≡ (0, 1, 0)."]}, "run_times": {"this_property": ["Drawing of randomly displaced supercells: 1 s on 4 vCPUs (AMD EPYC).", "r²SCAN+rVV10 single point, 122 runs: from 10 s (48 atoms, 6 k-points) to 1.9 min (60 atoms, 18 k-points) on 16 vCPUs, summing to 55 min.", "r²SCAN DFPT permittivity and Born charges with their ground state (12 atoms, 80 k-points, 605-point k-mesh for the density and further k-points of its own for the field's response): 2.5 min on 16 vCPUs (Intel Xeon).", "phono3py and FourPhonon, phonon Boltzmann transport with three-phonon scattering and randomly sampled four-phonon processes, after a fit of force constants to given forces (12 atoms, 750 three-phonon q-points): 4.9 min on 16 vCPUs (AMD EPYC).", "Together these used 17 vCPU-hours."]}}